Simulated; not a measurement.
{"material": "amorphous SiO₂/largely crystalline HfO₂ with an oxide layer of 75% Ti and 25% Hg", "family": "dipole layers between amorphous silica and largely crystalline hafnia", "design": {"dopant": "Ti", "codopant": "Hg", "share": 25}, "added_cations_1e14_per_cm2": {"Hg": 1.81, "Ti": 5.44}, "method": "Learned potentials made this structure. NEP89 quenched the two films, and PET-MAD relaxed them, and then, with every mass set to 25 u, melted the middle of the stack at 5000 K, held it at 3200 K for 4.5 ps, cooled it to 1400 K in 9 ps and then to 100 K, and relaxed it. r²SCAN at 500 eV (PAW, Γ point, dipole correction) then relaxed it for up to 12 steps, towards 0.12 eV/Å. Atoms tagged 0 stayed where the potentials put them, and those tagged 2 moved as one body. The undoped stacks' and crystalline oxides' values were calculated beforehand in the DFT code, with the same PAW files. A threshold shift is the vacuum step of a blank, which is the same stack with a layer of HfO₂, less this stack's.", "check_against_measurements": "This method missed its check: for six elements, differences between mean shifts were 0.32 V off, where 0.25 was allowed and predicting no change gives 0.44. That supports a large change's direction, and not its size. The other quantities are unchecked. No measured shift was compared for Hg. Measured with Ti alone, in other stacks: about +0.25 V for 1 nm of its oxide (Maeng et al., Applied Physics Letters 96, 082905, 2010).", "limits": "There is no silicon channel, gate metal or fixed charge, and the layer was put at the interface by hand. The potentials have no explicit long-range electrostatics. PET-MAD's energies favour large dipoles more than r²SCAN's do, so it probably exaggerates differences between layers. The slab's free faces can set its gap. The melt's height is fixed by an assumed volume for each oxide, which the added thickness mostly repeats.", "note": "This is one small glass. Its step scatters from glass to glass by 0.6 to 1.2 V, depending on the layer, so only the mean of many is a prediction. A state's shares are as the DFT code divides it among the atoms, and another division would give other shares.", "zero_of_the_shifts": "The blank only adds HfO₂ to HfO₂, which should shift nothing, yet its vacuum step lies 0.26 ± 0.05 V from that of the stack with no layer, for an unknown cause. So the zero of these shifts is unsure by about that much, and those from the blank were mostly more negative than the measured ones.", "threshold_shift_of_all_cells_V": {"mean": -0.39, "standard_error": 0.068, "cells": 112, "mean_from_the_stack_with_no_layer": -0.12}, "r2SCAN": {"vacuum_step_hafnia_less_silica_eV": -0.742, "slab_gap_eV": 3.232, "highest_filled_state_shares": {"O": 0.88, "Si": 0.01, "Hf": 0.02, "Ti": 0.01, "Hg": 0.08}, "lowest_empty_state_shares": {"O": 0.2, "Si": 0.0, "Hf": 0.04, "Ti": 0.76, "Hg": 0.0}, "threshold_shift_V": -0.675, "largest_force_left_eV_per_angstrom": 0.084, "dopants": {"Hg": {"effective_coordination_number": 2.01, "oxygen_bond_angstrom": 1.993, "share_of_its_oxygens_on_Si": 0.75, "share_of_its_oxygens_on_Hf": 0.25}, "Ti": {"effective_coordination_number": 4.76, "oxygen_bond_angstrom": 1.906, "share_of_its_oxygens_on_Si": 0.35, "share_of_its_oxygens_on_Hf": 0.61}}, "Si_O_Si_bridges": 41, "oxygens_on_one_Si": 14, "O_O_bonds": 0}, "structure_from_the_learned_potentials": {"cell_angstrom": [10.5, 10.5, 29.0], "elements": "O O O O O O Si O O O O O Si Si O O Si O O Si O O Si Si O O O Si O Si Si O O O O O Si O O O Si O O Si Si Si O Si Si Si Si Si O O Si Si O O O O O Si O O Si O O O O O O O Hf O Hf Hf O Hf Hf Hf O Hf O O O O O O O Hf Hf O Hf Hf O O O O Hf O O O Hf O O O O Hf O O O O O Hf O O O Hf Hf Hf O Hf O O O Hf Hf O O O O O O O O O O Hf Hf O O O Hf O O Ti O Ti O Ti Ti O O Hg O Ti Hg O O O O Ti O O O O", "tags": "1101110100001111010000111111010101100110101000101111100111111001100000012111212122221221212121112122112121121112211121111222212211221222212111221111111111111111111111", "positions_angstrom": [[1.261, 1.988, 16.015], [1.316, 8.623, 13.716], [5.738, 10.232, 6.286], [8.833, 7.921, 16.062], [2.512, 7.129, 11.364], [4.476, 0.429, 10.678], [6.43, 6.566, 7.514], [7.928, 6.595, 10.83], [1.25, 0.537, 7.399], [0.655, 1.933, 5.278], [3.642, 8.702, 6.724], [6.142, 5.999, 9.036], [6.458, 6.013, 10.576], [3.81, 6.612, 10.494], [10.042, 1.4, 9.112], [5.469, 9.988, 16.295], [0.728, 7.141, 7.915], [4.966, 2.609, 9.339], [9.621, 7.134, 5.368], [8.644, 1.46, 8.253], [10.139, 5.967, 7.672], [3.02, 0.403, 5.606], [4.806, 6.248, 14.887], [10.253, 8.659, 16.363], [7.386, 9.981, 14.562], [5.323, 5.285, 13.669], [8.012, 8.113, 12.938], [8.742, 6.91, 12.201], [0.461, 9.756, 5.173], [1.66, 7.307, 14.667], [0.999, 1.764, 8.436], [3.686, 4.995, 10.434], [2.16, 6.698, 7.263], [0.853, 7.362, 9.483], [6.52, 4.386, 10.916], [4.944, 6.432, 6.8], [1.363, 0.512, 5.782], [7.623, 2.421, 9.231], [6.075, 2.164, 11.617], [7.773, 0.113, 8.027], [3.917, 1.341, 9.432], [8.379, 9.39, 5.856], [8.533, 5.611, 13.146], [7.14, 9.61, 6.914], [4.124, 10.233, 6.663], [3.674, 7.267, 7.435], [7.034, 10.285, 11.874], [10.28, 2.947, 6.263], [0.995, 6.653, 10.928], [8.007, 9.717, 13.068], [0.413, 9.987, 13.869], [6.359, 2.888, 10.159], [2.505, 3.174, 13.847], [0.056, 8.493, 7.32], [9.87, 8.713, 5.867], [5.608, 0.594, 11.869], [10.358, 9.973, 15.406], [10.273, 7.239, 11.822], [1.128, 7.802, 16.156], [9.42, 5.004, 16.602], [3.437, 1.073, 15.236], [9.252, 5.818, 6.316], [8.962, 2.128, 6.801], [5.263, 6.879, 11.247], [2.134, 1.822, 14.618], [9.746, 4.379, 5.672], [3.961, 7.389, 9.03], [6.796, 8.162, 7.577], [7.65, 5.815, 6.722], [4.055, 0.388, 8.157], [0.745, 3.134, 7.579], [2.318, 1.824, 9.44], [5.172, 6.676, 22.297], [3.237, 6.85, 14.64], [5.001, 0.464, 18.115], [8.582, 5.635, 18.334], [5.172, 2.792, 23.77], [6.927, 8.235, 19.606], [3.422, 4.088, 23.4], [1.718, 0.392, 18.474], [1.672, 2.792, 23.772], [6.924, 9.339, 23.398], [10.422, 0.309, 22.012], [6.922, 2.838, 21.816], [7.599, 4.364, 15.065], [5.175, 8.044, 23.768], [5.172, 10.484, 23.822], [0.594, 6.118, 14.328], [3.42, 2.837, 21.815], [6.885, 3.864, 13.25], [3.422, 9.338, 23.398], [8.597, 2.146, 16.602], [6.92, 4.088, 23.4], [10.47, 2.986, 19.736], [5.281, 9.46, 19.553], [1.643, 4.306, 20.19], [3.422, 0.31, 22.008], [6.917, 1.281, 18.548], [8.67, 6.674, 22.298], [10.426, 8.088, 21.811], [8.628, 6.917, 20.103], [8.748, 1.691, 20.173], [10.423, 9.336, 23.399], [1.662, 1.681, 20.14], [3.424, 5.561, 22.011], [5.223, 4.201, 19.761], [5.09, 1.722, 20.142], [1.672, 6.674, 22.296], [1.569, 9.456, 19.872], [5.494, 2.003, 16.66], [10.238, 3.548, 14.737], [8.673, 8.043, 23.769], [8.672, 10.485, 23.827], [6.875, 2.95, 19.688], [3.282, 9.665, 18.04], [4.869, 5.455, 16.296], [10.423, 2.836, 21.818], [8.676, 0.343, 18.517], [10.432, 8.132, 19.712], [3.443, 3.055, 19.723], [6.855, 6.735, 18.166], [5.174, 1.425, 22.297], [3.424, 8.087, 21.813], [1.672, 5.234, 23.823], [5.172, 5.234, 23.824], [4.971, 5.628, 18.269], [1.672, 1.424, 22.299], [8.674, 2.793, 23.772], [8.725, 4.161, 19.678], [4.915, 0.339, 13.262], [8.669, 5.234, 23.826], [6.921, 5.56, 22.01], [3.317, 1.646, 18.253], [6.926, 8.089, 21.812], [1.672, 8.042, 23.767], [6.925, 0.312, 22.01], [1.673, 10.483, 23.825], [3.443, 8.32, 19.629], [10.421, 4.088, 23.402], [1.692, 6.94, 20.199], [5.157, 6.978, 20.097], [6.939, 4.11, 17.846], [8.674, 1.425, 22.301], [10.42, 5.56, 22.012], [10.421, 1.477, 18.242], [5.197, 0.877, 15.03], [8.442, 2.954, 12.431], [7.014, 3.032, 16.248], [7.413, 9.314, 17.771], [10.315, 2.998, 16.518], [6.981, 8.741, 15.921], [3.27, 6.837, 18.296], [0.924, 5.033, 10.886], [3.088, 4.081, 12.161], [1.322, 0.794, 13.634], [9.536, 5.162, 14.796], [9.984, 3.846, 11.627], [0.566, 3.944, 18.019], [10.366, 9.36, 17.872], [0.008, 6.534, 18.428], [8.731, 9.444, 19.939], [1.731, 5.513, 18.786], [9.577, 10.142, 12.931], [6.318, 2.342, 14.416], [3.208, 4.431, 18.244], [5.891, 7.51, 15.163]]}, "structure_after_r2SCAN": {"cell_angstrom": [10.5, 10.5, 29.0], "elements": "O O O O O O Si O O O O O Si Si O O Si O O Si O O Si Si O O O Si O Si Si O O O O O Si O O O Si O O Si Si Si O Si Si Si Si Si O O Si Si O O O O O Si O O Si O O O O O O O Hf O Hf Hf O Hf Hf Hf O Hf O O O O O O O Hf Hf O Hf Hf O O O O Hf O O O Hf O O O O Hf O O O O O Hf O O O Hf Hf Hf O Hf O O O Hf Hf O O O O O O O O O O Hf Hf O O O Hf O O Ti O Ti O Ti Ti O O Hg O Ti Hg O O O O Ti O O O O", "tags": "1101110100001111010000111111010101100110101000101111100111111001100000012111212122221221212121112122112121121112211121111222212211221222212111221111111111111111111111", "positions_angstrom": [[1.352, 2.053, 15.981], [1.422, 8.692, 13.679], [5.738, 10.232, 6.286], [8.948, 7.968, 15.988], [2.543, 7.13, 11.36], [4.516, 0.44, 10.673], [6.43, 6.566, 7.514], [7.95, 6.608, 10.824], [1.25, 0.537, 7.399], [0.655, 1.933, 5.278], [3.642, 8.702, 6.724], [6.142, 5.999, 9.036], [6.481, 6.027, 10.573], [3.837, 6.62, 10.489], [10.043, 1.392, 9.104], [5.577, 10.018, 16.277], [0.728, 7.141, 7.915], [4.976, 2.617, 9.338], [9.621, 7.134, 5.368], [8.644, 1.46, 8.253], [10.139, 5.967, 7.672], [3.02, 0.403, 5.606], [4.906, 6.302, 14.864], [10.358, 8.707, 16.319], [7.492, 10.039, 14.535], [5.417, 5.331, 13.648], [8.072, 8.16, 12.905], [8.782, 6.939, 12.181], [0.461, 9.756, 5.173], [1.773, 7.375, 14.63], [0.999, 1.764, 8.436], [3.721, 5.004, 10.407], [2.16, 6.698, 7.263], [0.876, 7.37, 9.476], [6.548, 4.4, 10.903], [4.944, 6.432, 6.8], [1.363, 0.512, 5.782], [7.628, 2.432, 9.214], [6.106, 2.179, 11.608], [7.773, 0.113, 8.027], [3.93, 1.345, 9.431], [8.379, 9.39, 5.856], [8.597, 5.649, 13.138], [7.14, 9.61, 6.914], [4.124, 10.233, 6.663], [3.674, 7.267, 7.435], [7.108, 10.33, 11.847], [10.28, 2.947, 6.263], [1.03, 6.662, 10.919], [8.093, 9.763, 13.034], [0.506, 10.045, 13.834], [6.371, 2.903, 10.152], [2.666, 3.2, 13.846], [0.056, 8.493, 7.32], [9.87, 8.713, 5.867], [5.66, 0.606, 11.856], [10.472, 10.034, 15.379], [10.311, 7.261, 11.8], [1.24, 7.864, 16.119], [9.516, 5.056, 16.571], [3.497, 1.057, 15.23], [9.252, 5.818, 6.316], [8.962, 2.128, 6.801], [5.287, 6.898, 11.236], [2.228, 1.858, 14.599], [9.746, 4.379, 5.672], [3.961, 7.389, 9.03], [6.796, 8.162, 7.577], [7.65, 5.815, 6.722], [4.055, 0.388, 8.157], [0.745, 3.134, 7.579], [2.325, 1.822, 9.431], [5.261, 6.705, 22.27], [3.349, 6.918, 14.603], [5.08, 0.507, 18.101], [8.672, 5.652, 18.316], [5.26, 2.821, 23.744], [7.022, 8.252, 19.573], [3.51, 4.117, 23.374], [1.807, 0.426, 18.454], [1.761, 2.822, 23.746], [7.012, 9.368, 23.371], [10.511, 0.338, 21.985], [7.01, 2.867, 21.789], [7.68, 4.377, 15.045], [5.263, 8.073, 23.742], [5.26, 10.513, 23.796], [0.707, 6.186, 14.288], [3.508, 2.866, 21.789], [6.938, 3.888, 13.248], [3.51, 9.367, 23.371], [8.699, 2.201, 16.556], [7.008, 4.117, 23.374], [10.558, 2.998, 19.71], [5.387, 9.479, 19.516], [1.723, 4.331, 20.173], [3.51, 0.339, 21.982], [7.021, 1.298, 18.514], [8.758, 6.703, 22.272], [10.514, 8.118, 21.785], [8.718, 6.935, 20.068], [8.846, 1.706, 20.147], [10.511, 9.365, 23.373], [1.752, 1.703, 20.117], [3.512, 5.59, 21.985], [5.321, 4.215, 19.716], [5.179, 1.741, 20.102], [1.76, 6.703, 22.269], [1.654, 9.479, 19.837], [5.56, 2.029, 16.645], [10.339, 3.625, 14.688], [8.761, 8.072, 23.743], [8.76, 10.514, 23.801], [6.973, 2.963, 19.657], [3.386, 9.708, 18.03], [4.955, 5.51, 16.273], [10.511, 2.865, 21.792], [8.773, 0.353, 18.502], [10.523, 8.158, 19.687], [3.532, 3.087, 19.7], [6.948, 6.745, 18.143], [5.262, 1.454, 22.271], [3.512, 8.116, 21.787], [1.76, 5.263, 23.797], [5.26, 5.263, 23.798], [5.058, 5.664, 18.248], [1.76, 1.453, 22.273], [8.762, 2.822, 23.746], [8.82, 4.174, 19.645], [4.989, 0.331, 13.257], [8.757, 5.263, 23.8], [7.009, 5.589, 21.984], [3.393, 1.691, 18.227], [7.014, 8.118, 21.786], [1.76, 8.072, 23.74], [7.013, 0.341, 21.984], [1.761, 10.513, 23.799], [3.54, 8.353, 19.604], [10.509, 4.117, 23.376], [1.791, 6.968, 20.174], [5.246, 7.003, 20.068], [7.046, 4.123, 17.822], [8.762, 1.455, 22.275], [10.508, 5.59, 21.986], [10.509, 1.49, 18.213], [5.264, 0.898, 15.018], [8.488, 2.985, 12.414], [7.096, 3.054, 16.231], [7.522, 9.319, 17.736], [10.401, 3.057, 16.479], [7.086, 8.789, 15.886], [3.363, 6.884, 18.268], [0.968, 5.044, 10.866], [3.16, 4.097, 12.134], [1.401, 0.865, 13.593], [9.644, 5.237, 14.773], [10.009, 3.892, 11.604], [0.651, 3.96, 17.996], [10.448, 9.371, 17.841], [0.098, 6.554, 18.417], [8.822, 9.465, 19.923], [1.818, 5.546, 18.778], [9.665, 10.179, 12.899], [6.372, 2.369, 14.404], [3.293, 4.472, 18.236], [6.002, 7.551, 15.128]]}, "run_times": ["melt and quench of 2 cells with the learned potential PET-MAD, 64 runs (166 atoms): 3,304 to 5,383 s each on 4 vCPUs (AMD EPYC, Intel Xeon).", "r²SCAN relaxation, 123 runs (166 atoms): 114 to 1,283 s each on 16 vCPUs (AMD EPYC, Intel Xeon).", "HSE06 single point, 4 runs (166 atoms): 434 to 530 s each on 16 vCPUs (AMD EPYC)."]}